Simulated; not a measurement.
{"formula": "Tl2Te3", "space_group": "C2/c", "property": "surface energy and band edges", "of": {"face": "(0 0 1)", "termination": "half a plane of Te, with Te at 1.31 Å and Tl at 1.53 Å beneath it as cut"}, "method": {"name": "r²SCAN+rVV10 on a slab, with HSE06 for the band edges that are marked so", "program": "dft", "known_error": "In our tests on ten faces, ionisation energies were on average 0.4 eV off in HSE06 and 0.8 in r²SCAN, and up to 1.1 and 1.7 too low (MgO), and seven faces' affinities 0.3 and 0.4 eV off on average, and up to 0.9 and 1.2; the surface energy is untested."}, "notes": ["The cut leaves half of one plane on each side, and a face that ends in a whole plane can have very different values.", "The cut breaks 11.5 Tl–Te (3.40 to 3.84 Å) and 2.3 Te–Te (3.02 Å) bonds per nm², besides 4.6 Tl–Te (4.00 Å) and 2.3 Tl–Tl (3.61 Å) contacts, for the two new faces together.", "The slab is bare and stoichiometric. A learned potential (PET-OMat) chose its cut and starting positions, from which r²SCAN+rVV10 relaxed it, with its middle held. A reconstruction may have been missed.", "The remaining notes are on the crystal's structure and ground state.", "Without spin–orbit coupling, a narrow gap in r²SCAN+rVV10 of a compound of Sb, Te, Hg or Tl can be too wide as well as too narrow.", "With spin–orbit coupling a gap in r²SCAN+rVV10 is usually too narrow, so it needn't be nearer the real one than the gap without."], "caution": "The crystal's structure or ground state is in some doubt; see the notes after the results.", "structure": {"cell": {"a": 13.274, "b": 6.563, "c": 7.997, "beta": 106.7}, "sites": [["Tl", "8f", 0.107, 0.1559, 0.4493], ["Te", "4e", 0, 0.6389, 0.25], ["Te", "8f", 0.1822, 0.3557, 0.0786]], "relaxed_in": "r²SCAN+rVV10", "starting_structure": "a calculated one from the Materials Project", "slab": {"atoms": 60, "thickness_A": 23.0, "surface_cell": {"a": 6.56, "b": 13.27, "gamma": 90.0}}}, "values": {"surface_energy_J_per_m2": 0.33, "ionisation_energy_eV": 4.76, "electron_affinity_eV": 4.06, "ionisation_energy_hse06_eV": 4.85, "electron_affinity_hse06_eV": 3.94, "gap_at_face_eV": 0.7, "tensile_surface_stress_averaged_over_directions_N_per_m": 0.3, "outer_atoms_move_out_from_slab_middle_A": {"Te": -0.14}}, "ground_state": {"method": "r²SCAN+rVV10", "program": "dft", "energy_above_hull_meV_per_atom": 0, "magnetic_order": "none"}, "notes_on_the_results": {"notes": ["The values leave out spin–orbit coupling, which takes the crystal's gap from 0.70 to 0.50 eV, and can move both band edges.", "Another cut of this face gives 0.32 J/m², as the mean of its two sides.", "Another cut of this face gives 0.33 J/m², as the mean of its two sides.", "The remaining notes are on the crystal's structure and ground state.", "Only estimates put some other structures of this formula higher, so one may still be lower. They rest partly on a stored DFT result in the DFT code's r²SCAN, shifted by a fit to the scale of the DFT code's r²SCAN+rVV10, and partly on a structure that a learned potential relaxed, and DFT didn't."]}, "run_times": {"this_property": ["The learned potential PET-OMat, first guess at the structure, which DFT may not use (10 atoms): 9 s on 4 vCPUs (AMD EPYC).", "The learned potential PET-OMat, screening and relaxations of candidate slabs, 3 runs (at most 128 atoms): from 73 s (1 face) to 4.8 min (15 faces) on 16 vCPUs, summing to 7.4 min.", "r²SCAN+rVV10 relaxation in a fixed cell, 12 runs (cell with vacuum): from 28 s (20 atoms, 12 k-points, 6 steps) to 2.1 min (60 atoms, 6 k-points, 7 steps) on 16 vCPUs (AMD EPYC), summing to 14 min.", "r²SCAN+rVV10 single point, 25 runs: from 10 s (20 atoms, 9 k-points, cell with vacuum) to 80 s (60 atoms, 12 k-points, cell with vacuum) on 16 vCPUs (AMD EPYC), summing to 13 min.", "r²SCAN+rVV10 single point (10 atoms, 100 k-points): 25 s on 4 vCPUs (AMD EPYC).", "r²SCAN+rVV10 single point with band energies, 6 runs (cell with vacuum): from 62 s (30 atoms, 20 k-points, bands at 20 k-points) to 2.6 min (60 atoms, 12 k-points, bands at 17 k-points) on 16 vCPUs (AMD EPYC), summing to 9.5 min.", "r²SCAN+rVV10 single point with band energies, 2 runs (10 atoms, bands at 1 k-point): 13 s (48 k-points) and 22 s (75 k-points) on 4 vCPUs (AMD EPYC).", "HSE06 single point with band energies (10 atoms, 48 k-points, bands at 8 k-points): 29 s on 16 vCPUs (AMD EPYC).", "HSE06 single point, 6 runs (cell with vacuum): from 63 s (20 atoms, 9 k-points) to 3.6 min (40 atoms, 6 k-points) on 16 vCPUs (AMD EPYC), summing to 14 min.", "Together these used 16 vCPU-hours.", "These runs were for 6 cuts of its faces together."]}}